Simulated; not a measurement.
{"formula": "RbCd(CO3)F", "space_group": "P-6c2", "property": "Seebeck coefficient against doping and temperature", "of": {"carriers": "holes"}, "method": {"name": "Boltzmann equation at a constant relaxation time, on r²SCAN's bands with spin–orbit coupling", "program": "The DFT code and BoltzTraP2 26.3.1", "known_error": "In our only tests with gaps over 1 eV in r²SCAN, on three oxides and TiCoSb, whose gaps reach 2.2 eV, it fell short of all 14 measured coefficients, typically by a third. Our checks add no k-points between the lines that a note describes, so a value can occasionally be off by several times what they show, above all where many bands cross near an edge, as in a supercell."}, "notes": ["Each mass is that of one parabolic band with as many holes and the same conductivity or Seebeck coefficient.", "The values without an axis are for grains of all orientations side by side.", "While one sign of carrier conducts, the coefficient depends on how the relaxation time changes with energy, and not on its length. The second set of values has scattering in proportion to the density of states, which in doped crystals missed measurements by more, nearly always falling short, and sometimes had the wrong sign.", "Doping only moves the Fermi level in the static crystal's bands, which is crude at 10²¹ per cm³. Phonon drag and polarons are left out, and whether the crystal can be so doped or so heated isn't calculated.", "The remaining notes are on the crystal's structure and ground state.", "The gap in r²SCAN is typically 20 to 30% too narrow, by our tests."], "caution": "Some of these results are doubtful; see the notes after them.", "structure": {"cell": {"a": 5.215, "c": 9.093}, "sites": [["Rb", "2a", 0, 0, 0], ["Cd", "2d", "1/3", "2/3", 0.25], ["C", "2f", "2/3", "1/3", 0.25], ["O", "6k", 0.3952, 0.1231, 0.25], ["F", "2c", "1/3", "2/3", 0]], "relaxed_in": "r²SCAN", "starting_structure": "a measured one from the Crystallography Open Database"}, "values": {"net_doping_per_cm3": [1e+18, 1e+19, 1e+20, 1e+21], "seebeck_coefficient_microvolt_per_K": {"300 K": [860, 662, 463, 263], "600 K": [883, 685, 486, 285], "900 K": [889, 690, 492, 290]}, "seebeck_coefficient_with_scattering_by_density_of_states_microvolt_per_K": {"300 K": [927, 728, 530, 333], "600 K": [959, 760, 562, 361], "900 K": [961, 762, 564, 362]}, "seebeck_coefficient_by_axis_microvolt_per_K": {"a": {"300 K": [881, 683, 484, 283], "600 K": [894, 696, 497, 296], "900 K": [896, 698, 499, 298]}, "c": {"300 K": [838, 640, 441, 242], "600 K": [868, 669, 471, 270], "900 K": [877, 679, 480, 279]}}, "conductivity_over_relaxation_time_1e18_per_ohm_m_s": {"300 K": [0.0033, 0.033, 0.33, 3.2], "600 K": [0.0029, 0.029, 0.29, 2.8], "900 K": [0.0026, 0.026, 0.26, 2.6]}, "conductivity_over_relaxation_time_by_axis_1e18_per_ohm_m_s": {"a": {"300 K": [0.0025, 0.025, 0.25, 2.5], "600 K": [0.0025, 0.025, 0.25, 2.5], "900 K": [0.0024, 0.024, 0.24, 2.4]}, "c": {"300 K": [0.0048, 0.048, 0.48, 4.6], "600 K": [0.0037, 0.036, 0.36, 3.5], "900 K": [0.0031, 0.031, 0.31, 3.1]}}, "fermi_level_below_the_valence_band_top_eV": {"300 K": [-0.21, -0.15, -0.09, -0.03], "600 K": [-0.45, -0.33, -0.21, -0.09], "900 K": [-0.7, -0.52, -0.34, -0.16]}, "conductivity_mass_in_electron_masses": {"300 K": [8.6, 8.6, 8.6, 8.7], "600 K": [9.8, 9.8, 9.8, 9.9], "900 K": [11, 11, 11, 11]}, "seebeck_mass_in_electron_masses": {"300 K": [17, 17, 17, 16], "600 K": [10, 10, 10, 9.8], "900 K": [7.1, 7.1, 7.1, 6.8]}, "highest_power_factor_over_relaxation_time_1e10_W_per_m_K2_s": {"300 K": 22, "600 K": 23, "900 K": 22}, "doping_at_that_power_factor_per_cm3": {"300 K": 1e+21, "600 K": 1e+21, "900 K": 1e+21}, "seebeck_coefficient_at_that_power_factor_microvolt_per_K": {"300 K": 263, "600 K": 285, "900 K": 290}, "gap_of_these_bands_eV": 3.77}, "ground_state": {"method": "r²SCAN", "program": "dft", "energy_above_hull_meV_per_atom": 0, "magnetic_order": "none"}, "notes_on_the_results": {"notes": ["The holes are so heavy that they may hop rather than move in bands, which the calculation assumes.", "The bands have a gap of 3.77 eV, against a gap of 3.77 eV without spin–orbit coupling.", "Within 0.3 eV of their top, the valence bands have maxima at Γ (one valley) and at L (3 valleys, 0.01 eV lower). Valleys with a barrier of under 15 meV between them count as one. Where two bands cross, the interpolation can make the crossing look like a valley.", "The sums count the calculated bands' states within 1.2 eV of the band edges, with BoltzTraP2's limit on the Fermi function's argument (fd._FD_XMAX) set to 60. For the second set, our script finds the mean squared velocity at each energy in bins of 0.005 meV, on up to eight randomly shifted k-meshes.", "BoltzTraP2 interpolated the bands from 198 k-points that symmetry leaves distinct, and misses further points near the edges by about 1 meV. The crystal's lattice planes lie up to 9.1 Å apart, so each k-point near a band edge was put on a line of 16 across the zone, at right angles to those planes. As a check, the sums were repeated with lines of half as many, and with a Fourier series that is smoother from one line to the next, each time with other random shifts. That changes the given tables of Seebeck coefficients and conductivities by 3% or less, with a coefficient's size taken as at least 86 μV/K and at most 500.", "The highest power factor is sought among the dopings of 10¹⁷ to 10²¹ per cm³ that give the coefficient the carriers' own sign, and leave the Fermi level within 0.5 eV of the gap. At 300, 600 and 900 K it is still rising at one of those limits."]}, "run_times": {"this_property": ["r²SCAN+SOC single point with band energies, 3 runs (14 atoms, 75 k-points): from 10 s (bands at 3 k-points) to 26 s (bands at 98 k-points) on 16 vCPUs (AMD EPYC), summing to 50 s.", "r²SCAN+SOC single point with band energies (14 atoms, 75 k-points, bands at 111 k-points): 4.3 min on 4 vCPUs (Intel Xeon).", "BoltzTraP2, band interpolation and Boltzmann transport, 3 runs (14 atoms, 14 bands): from 17 s to 18 s (both of those: 198 irreducible k-points) on 4 vCPUs (AMD EPYC), summing to 52 s.", "BoltzTraP2, band interpolation and search for valleys (14 atoms, 14 bands, 93 irreducible k-points): 2 s on 4 vCPUs (AMD EPYC).", "Together these used 34 vCPU-minutes."]}}